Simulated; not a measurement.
{"step": "hfac* + H2O* → Hhfac* + OH*", "abbreviations": {"Hhfac": "hexafluoroacetylacetone (enol), C5H2O2F6", "hfac": "hexafluoroacetylacetonate, C5HO2F6"}, "face": "Ru(0001)", "about": "Part of a network of reactions for the thermal atomic layer deposition of Ru on itself. The slab was cut from the crystal at rev-vdW-DF2's lattice (a = 2.711, c = 4.276 Å), and is 6.4 Å thick, with its lowest 50% of atoms held. In rev-vdW-DF2's tests of this slab with Cl, CO and an adatom, a finer k-mesh than the energies' moved an energy of adsorption by up to 0.01 eV (0.5%), a wider cell (where the site was the same) by 0.01 eV (0.6%), and more held layers by 0.07 eV (3.3%), where the percentages are of those energies' mean size.", "method": "Plane-wave PAW DFT in our DFT code. rev-vdW-DF2 made the structures and vibrations, from starts that learned potentials proposed, and r²SCAN+rVV10, optB88-vdW and RPBE are single points on those structures. optB88-vdW is close kin to rev-vdW-DF2, so their agreement shows little, and RPBE has no dispersion, so it binds large fragments too weakly. A star marks what is adsorbed. Each fragment is alone in its cell on a clean face, where a film that grows is crowded and rough. Energies are electronic, with no zero-point energy unless they say so. The slab is Ru100, with its lowest 50 atoms held, in a cell of 1.59 nm² by 25 Å, with a dipole correction. Its k-mesh is 2×2 shifted for structures and 3×3 shifted for energies, which are extrapolated from a Gaussian smearing of 0.2 eV. Each energy had a search for lower electronic states. rev-vdW-DF2's also tested for a magnet, and the other methods have spin only where it found one. Wavenumbers are with the slab held still, so by the reduced mass the stretch of a bond to one of its atoms is too low, by up to about half where that atom is much the lighter. Reactants and products are each at their lowest found, and apart, from runs that aren't among those timed here. Atoms count as bonded within 1.22 times the sum of their covalent radii plus 0.1 Å, and hollows of different stacking aren't told apart.", "search": "The learned potential PET-MAD began 18 scans and 40 guesses with the bonds half made, and refined the lowest, which it also tried at 24 other places. Another learned potential climbed from 32 copies of the lowest tops. DFT tried 4 of the lowest paths, and a lower one may exist. Moves between sites and conformers are taken to be faster than the step. One calculator jumped between all these structures, which is the likely cause of any warning on its trajectory's energy.", "known_errors": ["Against 15 barriers of small molecules on Ru, Rh, Ir and NiAl, derived from measurements (three are those of functionals that match molecular beams, one of them RPBE), the mean absolute error was 0.41 eV (46% of the mean size) in rev-vdW-DF2, 0.50 (55%) in r²SCAN+rVV10, 0.35 (39%) in optB88-vdW and 0.16 (18%) in RPBE. On average rev-vdW-DF2 put the 7 from the gas 0.56 eV (77%) too low, the 5 splittings on the surface 0.29 eV (31%) too low and the 3 recombinations 0.28 eV (22%) too high. In rev-vdW-DF2, 29 differences between them of over 0.2 eV (0.87 on average) were 58% off, and 86% had the right sign. So rev-vdW-DF2 missed our pass mark (0.2 eV and 25%, with differences under 50% off and 85% right in sign). RPBE met it. Trends between faces are barely tested. No measured case had a halogen, a precursor or a large ligand, or was on Mo or a silicide.", "A random 162 steps were searched again on PET-MAD alone, about three times as hard and from another seed. In rev-vdW-DF2 its top was over 0.1 eV lower (about 14% of a typical barrier) in 24, and that much higher in 11. Only 10 of the lower ones were converged saddles that lead to the products, and those were at most 0.5 eV lower.", "As a test of the program alone, VASP made r²SCAN+rVV10 single points on the same structures for 1099 steps of smaller fragments without spin. Its barriers differed from our DFT code's by a mean 0.004 eV (0.6% of their mean size), and by at most 0.03."], "outcome": "The top is a saddle that was converged on DFT's forces, with a negative curvature along its mode. DFT relaxations from its two sides gave the structures before and after it. Those could stop at 0.05 eV/Å, so either may be a shelf and no true minimum.", "top_above_the_reactants_eV": {"rev-vdW-DF2": 0.1, "r²SCAN+rVV10": 0.14, "optB88-vdW": 0.08, "RPBE": 0.26, "range": "0.18 eV, 124% of their mean size (0.06 eV without RPBE)"}, "reaction_energy_eV": {"rev-vdW-DF2": -0.06, "r²SCAN+rVV10": -0.07, "optB88-vdW": -0.06, "RPBE": 0.09, "range": "0.16 eV, of values near zero (0.01 eV without RPBE)", "signs": "differ, but only by RPBE's"}, "rates": {"about": "By transition-state theory, at kT/h over the highest in free energy of the top and the two sides, with no tunnelling, diffusion or count of equivalent paths. Where two fragments meet, a constant is per site, and is to be multiplied by both coverages. The adsorbate's atoms vibrate harmonically on a rigid slab, with imaginary modes and those under 50 cm⁻¹ raised to that, which understates the entropy of what is loosely bound.", "°C": [200, 300, 400], "forward": {"rev-vdW-DF2_zero_point_change_to_the_top_eV": -0.07, "rev-vdW-DF2_prefactor_over_the_top_at_300_°C_per_s": "3.2e+11", "log10_rate_constant_per_s": {"rev-vdW-DF2": [11.1, 11.2, 11.2], "r²SCAN+rVV10": [10.7, 10.8, 10.9], "optB88-vdW": [11.4, 11.4, 11.4], "RPBE": [9.5, 9.8, 10.0], "range": [1.9, 1.6, 1.4], "range_without_RPBE": [0.7, 0.6, 0.5]}}, "backward": {"rev-vdW-DF2_zero_point_change_to_the_top_eV": -0.07, "rev-vdW-DF2_prefactor_over_the_top_at_300_°C_per_s": "7.1e+12", "log10_rate_constant_per_s": {"rev-vdW-DF2": [11.8, 12.0, 12.2], "r²SCAN+rVV10": [11.3, 11.6, 11.8], "optB88-vdW": [12.1, 12.3, 12.4], "RPBE": [11.7, 11.9, 12.1], "range": [0.8, 0.7, 0.6], "range_without_RPBE": [0.8, 0.7, 0.6]}}}, "in_rev-vdW-DF2": {"apart": {"hfac*": "O to 2 Ru (×2); C to 1 Ru (×2); C to 2 Ru", "H2O*": "O to 1 Ru", "OH*": "O to 3 Ru", "Hhfac*": "O to 1 Ru (×2); C to 1 Ru (×3)"}, "along_the_path": {"before": {"eV_against_the_top_on_the_structures_mesh": -0.43, "parting_O15–H16_Å": 1.01, "forming_O1–H16_Å": 1.67, "bonded": "O to 1 Ru (×2); C to 1 Ru (×3); O to 2 Ru"}, "top": {"eV_against_the_top_on_the_structures_mesh": 0.0, "parting_O15–H16_Å": 1.41, "forming_O1–H16_Å": 1.09, "bonded": "O to 1 Ru (×2); C to 1 Ru (×3); O to 2 Ru"}, "after": {"eV_against_the_top_on_the_structures_mesh": -0.04, "parting_O15–H16_Å": 1.75, "forming_O1–H16_Å": 1.01, "bonded": "O to 1 Ru; C to 1 Ru (×3); O to 2 Ru (×2)"}}, "at_the_top": {"bonds_to_the_slab_Å": {"O1–Ru(s)": [2.12], "C2–Ru(s)": [2.21], "C3–Ru(s)": [2.21], "C5–Ru(s)": [2.12], "O6–Ru(s)": [2.13, 2.23], "O15–Ru(s)": [2.12]}, "own_bonds_Å": {"O1–C2": 1.41, "C2–C3": 1.43, "C3–C5": 1.5, "C5–O6": 1.42, "C5–C7": 1.53, "C7–F8": 1.36, "C7–F9": 1.35, "C7–F10": 1.37, "C2–C11": 1.51, "C11–F12": 1.35, "C11–F13": 1.34, "C11–F14": 1.38}, "bader_charge_e": -1.51, "bader_charges_e": {"O1": -1.07, "C2": 0.4, "C3": -0.1, "C5": 0.37, "O6": -0.94, "C7": 1.72, "F8": -0.62, "F9": -0.64, "F10": -0.64, "C11": 1.73, "F12": -0.61, "F13": -0.64, "F14": -0.64, "O15": -1.11}, "work_function_eV": {"clean": 5.29, "with_it": 5.26}, "d_band_centre_of_the_bonded_atoms_when_clean_eV": -1.46, "largest_move_of_a_slab_atom_Å": 0.22, "wavenumbers_cm-1": "256i 43 47 57 65 67 81 100 128 157 186 214 232 249 301 338 369 376 401 432 445 469 480 492 503 538 553 589 643 671 687 695 752 788 866 939 969 1020 1025 1036 1063 1103 1108 1153 1192 1212 1224 1389 1888 3015 3644", "structure_Å": "O1 0.00 0.00 2.04; C2 1.39 0.18 2.17; C3 2.23 -0.98 2.17; H4 3.18 -0.88 2.72; C5 1.77 -2.39 1.96; O6 2.90 -3.22 1.74; C7 0.93 -3.01 3.07; F8 1.61 -3.00 4.25; F9 -0.24 -2.37 3.28; F10 0.64 -4.32 2.82; C11 1.70 1.31 3.13; F12 1.20 1.07 4.36; F13 3.02 1.55 3.26; F14 1.11 2.48 2.70; O15 -1.93 1.45 1.90; H16 -0.73 0.78 2.23; H17 -2.45 1.96 2.55; Ru(s) -0.26 -0.01 -0.07; Ru(s) 2.42 0.04 0.22; Ru(s) 1.07 -2.35 -0.05; Ru(s) 3.82 -2.37 0.01; Ru(s) 2.49 -4.63 0.05; Ru(s) -1.64 2.38 0.02"}}, "notes": ["Whatever has over nine atoms other than H is in a wider cell than the rest. Each energy is taken against its own cell's clean slab."], "notes_on_the_results": {"doubts": ["The minimum just before the top, with the reactants side by side, lies 0.33 eV below them apart, so the barrier from there is that much higher."]}, "run_times": ["a search for a fragment's poses with the learned potential PET-MAD (114 atoms): 372 s on 16 vCPUs (AMD EPYC).", "a search for a step's saddles with the learned potential PET-MAD (117 atoms): 1,967 s on 16 vCPUs (AMD EPYC).", "rev-vdW-DF2 search for a saddle and its ends in our DFT code, with the learned potential PET-MAD choosing the steps, 2 runs (117 atoms): 613 to 4,555 s each on 16 vCPUs (AMD EPYC).", "rev-vdW-DF2 relaxation of a slab in our DFT code (100 atoms): 82 s on 16 vCPUs (AMD EPYC).", "rev-vdW-DF2 single point on a slab in our DFT code, with a search for lower electronic states, 2 runs (100 atoms): 47 to 779 s each on 16 vCPUs (AMD EPYC).", "r²SCAN+rVV10 single point on a slab in our DFT code, with a search for lower electronic states, 2 runs (100 to 117 atoms): 266 to 1,283 s each on 16 vCPUs (AMD EPYC).", "optB88-vdW single point on a slab in our DFT code, with a search for lower electronic states, 2 runs (100 to 117 atoms): 78 to 233 s each on 16 vCPUs (AMD EPYC, Intel Xeon).", "RPBE single point on a slab in our DFT code, with a search for lower electronic states, 2 runs (100 to 117 atoms): 54 to 278 s each on 16 vCPUs (AMD EPYC, Intel Xeon).", "searches for saddles and their ends with a learned potential, and not DFT (117 atoms): 34 s on one shared H100.", "a run of our DFT code that needed more memory (117 atoms): 1,635 s on 16 vCPUs (AMD EPYC).", "rev-vdW-DF2 single point on a slab in our DFT code, with a search for lower electronic states (117 atoms): 722 s on 32 vCPUs (Intel Xeon).", "rev-vdW-DF2 force constants of an adsorbate by finite differences in our DFT code, 3 runs (117 atoms): 1,320 to 4,440 s each on 16 vCPUs (AMD EPYC, Intel Xeon)."]}